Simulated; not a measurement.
{"formula": "Y2Ni3B6", "space_group": "Cmmm", "property": "orbital make-up of the electronic states", "method": {"name": "r²SCAN, with Löwdin's projections of the states", "program": "our DFT code", "known_error": "In our tests on 61 crystals, our DFT code and VASP agreed within 0.05 eV on a centre and 1 point on a share nine times in ten, but another choice of orbitals often changes a share by 10 to 60% of itself, and typically moves a centre by 0.1 eV, or by 0.3 for an early metal's d and 0.7 for a metal's p."}, "notes": ["Our DFT code projects the states on free atoms' orbitals, made orthogonal by Löwdin's method, and our own script averages over energy, so counts and shares are approximate.", "A shell's centre is the mean energy of the middle 80% of its filled states, over all its element's atoms, and its marks are the means around their 10% and 90% points. Its count includes its share of the bonds, so a formally empty shell has one too.", "Energies are from the Fermi level, and states are counted down to −12 eV, or −17 for Y 4d and B 2p. A shell may have gaps between its marks, so its centre is a mean and needn't be a level. Weight in a distant band can pull a mark far out, and the centre too.", "Densities of states are of both spins, and are converged to about 5%, except beside narrow peaks and in dips. Those at the Fermi level are averaged over about 0.1 eV, so beside a steep edge they take in its tail.", "The rest of the states lies in shells that aren't named, such as most elements' outer s, or in no orbital, as between the atoms. Most metals' empty p shells aren't projected on, so their neighbours' counts and shares take in part of that weight.", "The d shell of Y is wide enough to take in part of the neighbours' states, so its weight in the filled states and at the Fermi level can be too high."], "caution": "The crystal's structure or ground state is in some doubt; see the notes after the results.", "values": {"filled_shells": {"Y 4d": {"electrons_per_atom": 2.0, "centre_eV": -3.72, "lower_mark_eV": -9.1, "upper_mark_eV": -0.7}, "Ni 3d": {"electrons_per_atom": 8.7, "centre_eV": -2.61, "lower_mark_eV": -4.3, "upper_mark_eV": -1.2}, "B 2p": {"electrons_per_atom": 2.6, "centre_eV": -4.22, "lower_mark_eV": -8.8, "upper_mark_eV": -1.1}}, "states_at_the_fermi_level_per_eV_per_atom": 0.32, "mean_states_per_eV_per_atom_in_ranges_from_the_fermi_level": {"−1.5 to 0 eV": 0.44, "−0.3 to 0 eV": 0.29, "0 to 0.3 eV": 0.38, "0 to 1.5 eV": 0.33}, "shares_at_the_fermi_level_percent": {"Ni 3d": 41, "B 2p": 29, "Y 4d": 24, "the rest": 6}, "states_at_the_fermi_level_per_eV_per_atom_of_its_element": {"Y 4d": 0.43, "Ni 3d": 0.48, "B 2p": 0.17}}, "structure": {"cell": {"a": 7.707, "b": 8.642, "c": 3.46}, "sites": [["Y", "4i", 0, 0.2245, 0], ["Ni", "2c", 0.5, 0, 0.5], ["Ni", "4g", 0.2738, 0, 0], ["B", "4h", 0.1134, 0, 0.5], ["B", "8q", 0.2345, 0.351, 0.5]], "relaxed_in": "r²SCAN", "starting_structure": "a calculated one, made by putting other elements into a structure from the Materials Project or the Crystallography Open Database and relaxing it with the learned potential PET-OMat"}, "ground_state": {"method": "r²SCAN", "program": "our DFT code", "energy_above_hull_meV_per_atom": 8, "magnetic_order": "ferromagnetic"}, "notes_on_the_results": {"notes": ["Within 1.5 eV of the Fermi level the density of states, per eV and atom and averaged over about 0.1 eV, is highest (0.81) at the lower end of that range. Within 1.5 eV of the Fermi level it is lowest (0.23) at the upper end of that range.", "The remaining notes are on the crystal's structure and ground state.", "DFT often gives a metal weak moments that the real one lacks, so this one's may not be real."]}, "run_times": {"this_property": ["Our DFT code, r²SCAN single point with density of states (11 atoms, 360 k-points, 2,736-point k-mesh for the density of states, spin-polarised): 52 s on 16 vCPUs (AMD EPYC)."]}}